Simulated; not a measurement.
{"formula": "NaF", "space_group": "Fm-3m", "property": "the electronic and static permittivities, Born charges and optical vibrations at Γ", "method": {"name": "the dielectric response, starting from the crystal as relaxed in r²SCANh", "program": "our DFT code", "run_in": "r²SCANh", "as_run": ["Our DFT code calculated the response to a field and the vibrations at Γ by perturbation theory in r²SCANh, for the relaxed crystal."], "by_quantity": ["birefringence: r²SCANh, of the electrons alone, at long wavelengths; in size", "refractive index: r²SCANh, of the electrons alone, at long wavelengths"], "in_general": "Perturbation theory gives the electronic permittivity and, except in most magnets, the Born charges. Where it can't take the ground state's functional, another stands in. Harmonic vibrations give the ions' part. Against measurements, r²SCAN's electronic permittivity was typically 5% off (HSE06's 2%), at worst 31% high or 66% low, and the top frequency 3%. Across 120 crystals, r²SCAN's static permittivity was typically 4% off below 20, and 21% above. Our DFT code gives the electrons' response and force constants. A repeat uses VASP. Our own scripts take slopes where runs give only forces or Berry phases, impose symmetry and sum rules, find the modes, and apply Gonze and Lee's formulas."}, "notes": ["Our DFT code calculated the response to a field and the vibrations at Γ by perturbation theory in r²SCANh, for the relaxed crystal."], "values": {"electronic_permittivity": 1.79, "static_permittivity": 4.6, "refractive_index": 1.337, "birefringence": 0, "lowest_optical_vibration_at_Γ_in_cm⁻¹": 264, "highest_vibration_at_Γ_without_the_longitudinal_shift_in_cm⁻¹": 264, "highest_vibration_at_Γ_with_the_longitudinal_shift_in_cm⁻¹": 425}, "structure": {"cell": {"a": 4.582}, "sites": [["Na", "4a", 0, 0, 0], ["F", "4b", 0.5, 0.5, 0.5]], "relaxed_in": "r²SCANh", "starting_structure": "a measured one from the Crystallography Open Database"}, "notes_on_the_results": {"notes": ["Electronic permittivity ε∞, with the ions held: 1.79. Well below the gap and above the vibrations, the mean gives a refractive index of 1.337.", "Born charges in e, as means over directions: Na +1.00, F −1.00.", "Static permittivity, with the ions free and the cell held: 4.63. The ions' part comes from the vibration at 264 cm⁻¹, whose kinetic energy is 55% F and 45% Na.", "Optical vibrations at Γ, without the longitudinal shift, in cm⁻¹: 264* (×3). Those marked * are infrared-active. With the field that a long polar wave brings, the highest frequency in any direction is 425 cm⁻¹."]}, "run_times": {"this_calculation": ["Our DFT code, r²SCANh DFPT Γ-point phonons with their ground state (2 atoms, 7×7×7 k-mesh): 10 s on 16 vCPUs (Intel Xeon).", "Our DFT code, r²SCANh single point (2 atoms, 5×5×5 k-mesh): 2 s on 16 vCPUs (Intel Xeon).", "Our DFT code, r²SCANh DFPT permittivity and Born charges with their ground state (2 atoms, 5×5×5 k-mesh): 3 s on 16 vCPUs (Intel Xeon).", "Together these used 4.0 vCPU-minutes."]}}